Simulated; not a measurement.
{"series": "Au in place of Si, at charge 0, at the grain boundaries of Si (diamond)", "what_changes": "the boundary", "about": "These values are gathered from the members' own records, and the series may have further members that aren't given here. A pair of members is compared in the methods that have both. The methods disagree on it if two put it in opposite orders, each by more than any stated margin, and it's otherwise too close to tell if one is within that margin. Signs are counted likewise. A percentage is null where the mean size is within the margin. Agreement between methods doesn't show that they're right.", "quantities": [{"quantity": "segregation energy, in eV: the guest's lowest form at the boundary less its lowest in the bulk, so negative where it's bound", "methods_and_checks": ["r²SCAN relaxations, from a learned potential's search, with the other methods as single points on those structures, scaled to their own lattices. They're at 0 K, with one guest in a small periodic cell. DD-PBE0 is the dielectric-dependent hybrid, with 8.5% of exact exchange, from r²SCAN's ε∞ of the crystal. A guest is kept to its named sort of site, in the bulk too, though it may prefer another. In our tests on 11 cases in semiconductors, twice the area moved the lowest segregation energy by 0.02 eV on average (5% of the mean size, and at most 0.15 eV). Harder searches on other potentials found a form over 0.05 eV lower, in the bulk or at the boundary, in none of 20 random cases. Too few measurements could be compared to pass or fail our segregation energies in semiconductors. The mean error of r²SCAN was 0.62 eV for 3 enthalpies in polycrystalline Si (52% of their size, with all of ours too weakly bound). The median of three of our higher-energy boundaries stood for a polycrystal."], "members": [{"member": "Σ19 (331)[1-10] symmetric tilt boundary", "note": "In DD-PBE0, at the boundary, the program questioned a state or an energy (uneven_filling).", "r²SCAN": -0.64, "HSE06": -0.68, "DD-PBE0": -0.69, "PBEsol": -0.67}, {"member": "Σ5 (310)[001] symmetric tilt boundary", "r²SCAN": -0.65, "HSE06": -0.78, "DD-PBE0": -0.72, "PBEsol": -0.63}, {"member": "Σ5 (210)[001] symmetric tilt boundary", "r²SCAN": -0.69, "HSE06": -0.84, "DD-PBE0": -0.77, "PBEsol": -0.68}, {"member": "Σ13 (510)[001] symmetric tilt boundary", "r²SCAN": -0.81, "HSE06": -0.9, "DD-PBE0": -0.88, "PBEsol": -0.8}, {"member": "Σ7 (321)[-111] symmetric tilt boundary", "r²SCAN": -0.99, "HSE06": -1.12, "DD-PBE0": -1.02, "PBEsol": -0.95}, {"member": "Σ5 (001) twist boundary", "r²SCAN": -0.95, "HSE06": -1.09, "DD-PBE0": -1.01, "PBEsol": -0.93}], "agreement": {"margin": 0.05, "all methods": {"on_each_member's_sign": {"agree": 6, "disagree": 0}, "on_each_pair's_order": {"agree": 11, "disagree": 0, "too_close_to_tell": 4}}, "HSE06 against r²SCAN": {"on_each_member's_sign": {"agree": 6, "disagree": 0}, "on_each_pair's_order": {"agree": 11, "disagree": 0, "too_close_to_tell": 4}, "mean_difference": -0.113, "mean_absolute_difference_as_percent_of_the_mean_size": 14.4, "mean_absolute_difference_in_changes_between_members_as_percent_of_their_mean_size": 25.3}, "DD-PBE0 against r²SCAN": {"on_each_member's_sign": {"agree": 6, "disagree": 0}, "on_each_pair's_order": {"agree": 11, "disagree": 0, "too_close_to_tell": 4}, "mean_difference": -0.06, "mean_absolute_difference_as_percent_of_the_mean_size": 7.6, "mean_absolute_difference_in_changes_between_members_as_percent_of_their_mean_size": 11.6}, "PBEsol against r²SCAN": {"on_each_member's_sign": {"agree": 6, "disagree": 0}, "on_each_pair's_order": {"agree": 11, "disagree": 0, "too_close_to_tell": 4}, "mean_difference": 0.0117, "mean_absolute_difference_as_percent_of_the_mean_size": 2.7, "mean_absolute_difference_in_changes_between_members_as_percent_of_their_mean_size": 14.1}}}]}